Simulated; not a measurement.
{"formula": "K2PdSe2", "space_group": "Immm", "property": "refractive index and optical absorption", "method": {"name": "r²SCAN+rVV10 by independent particles, moved to HSE06's gap, without excitons, local fields, phonons or spin–orbit coupling", "program": "dft", "known_error": "In our tests on 54 crystals with direct gaps over 1.2 eV, it missed the refractive index measured below the gap by 3% on average, while Abbe numbers were about a quarter too high, and absorption near the edge was often only half the measured."}, "notes": ["The onsets share the error of HSE06's gap. In our tests on nine compounds of Pd, Pt or Ir without moments, none an oxide, fluoride or chloride, HSE06 missed the measured gap by 0.3 eV on average, either way.", "Coordinates of k are in the reciprocal axes of the conventional cell."], "caution": "The crystal's structure or ground state is in some doubt; see the notes after the results.", "structure": {"cell": {"a": 3.752, "b": 7.364, "c": 9.572}, "sites": [["K", "4i", 0, 0, 0.3033], ["Pd", "2b", 0, 0.5, 0.5], ["Se", "4g", 0, 0.2227, 0]], "relaxed_in": "r²SCAN+rVV10", "starting_structure": "a calculated one from the Materials Project"}, "values": {"refractive_index_at_long_wavelengths": 2.42, "electronic_permittivity": 5.88, "refractive_index_at_589_nm": 2.76, "refractive_index_at_589_nm_by_polarisation": {"along a": 3.29, "along b": 2.8, "along c": 2.06}, "birefringence_at_long_wavelengths": 0.792, "birefringence_at_589_nm": 1.232, "abbe_number": null, "onset_of_direct_absorption_at_1_per_μm_eV": 2.43, "onset_above_band_gap_eV": 0.78, "onset_of_direct_absorption_at_10_per_μm_eV": 2.65, "direct_absorption_at_589_nm_per_μm": 0, "efficiency_of_an_ideal_solar_cell_0.5_μm_thick_by_direct_absorption_percent": 8.2}, "ground_state": {"method": "r²SCAN+rVV10", "program": "dft", "energy_above_hull_meV_per_atom": 0, "magnetic_order": "none"}, "notes_on_the_results": {"notes": ["Every transition is moved up by 0.82 eV, which makes the least direct gap 2.37 eV, as in HSE06. The band gap in HSE06 is 1.65 eV, and without phonons nothing is absorbed between the two.", "The transition across r²SCAN+rVV10's least direct gap, at a point near k = (0.24, 0.5, 0.01), is forbidden or nearly so: its Kane energy 2|p|²/m is under 0.01 eV. The first transition at that point whose mean Kane energy is 1 eV or more lies 0.90 eV higher.", "The polarisations' onsets lie close together: their spread, from where one reaches 1 per μm to where all do, is 0.04 eV.", "Up to 9 eV, the mean ε₂, smoothed, has peaks of 8.3 at 3.0 eV, 8.7 at 3.4 eV and 5.5 at 6.2 eV.", "The mean index rises by 0.5624 from 656 to 486 nm, for an Abbe number of 3.1, which doesn't count, since the crystal absorbs at or near those wavelengths.", "Sunlight (AM1.5G) offers 24.0 mA/cm² above the band gap of 1.65 eV, of which a film 500 nm thick on a mirror, with no reflection at its front, absorbs 6.8 by direct transitions. With only the radiative loss of a perfect absorber with that gap, a film's efficiency would be 8.2%. With so indirect a gap a real film also absorbs with a phonon's help, as silicon does, and could be far more efficient.", "The remaining notes are on the crystal's structure and ground state.", "Learned potentials relaxed some other structures of this formula and put them higher, and DFT didn't calculate them, so one may still be lower.", "At its size, the gap in r²SCAN+rVV10 is typically 20 to 40% too narrow, by our tests, and can be under half the real one."]}, "run_times": {"this_property": ["HSE06 single point with band energies (5 atoms, 135 k-points, bands at 10 k-points): 20 s on 16 vCPUs (AMD EPYC).", "r²SCAN+rVV10 single point with independent-particle optics, 2 runs (5 atoms, 135 k-points): 11 s (1 k-point for the optics, 15 empty bands) and 92 s (30 empty bands) on 4 vCPUs (AMD EPYC).", "Together these used 12 vCPU-minutes."]}}